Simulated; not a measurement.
{"formula": "Rb3SmCl6", "space_group": "P2_1/c", "property": "refractive index and optical absorption", "method": {"name": "r²SCAN+rVV10 by independent particles, moved to HSE06's gap, without excitons, local fields, phonons or spin–orbit coupling", "program": "our DFT code", "known_error": "We have no test with 4f electrons held in the core, and in our tests on 54 other crystals with direct gaps over 1.2 eV, it missed the refractive index measured below the gap by 3% on average."}, "notes": ["The 4f electrons of Sm are held in the core, so every transition from or to them is missing, and the real crystal can absorb light below these onsets.", "The onsets rest on HSE06's gap, which is too narrow in such halides, and leave out excitons, which lower a real edge and so take back part of that error. In our tests on five, that gap lay from 1.5 eV under the measured edge of absorption to 0.3 above it.", "Coordinates of k are in the reciprocal axes of the conventional cell.", "The remaining notes are on the crystal's structure and ground state.", "Sm is calculated as trivalent, with its 4f electrons held in the core, so their moment and levels are left out. Its PAW file is pslibrary's, regenerated with an added f projector that was set by agreement with VASP.", "Sm's empty 4f level may really lie below the conduction band, and narrow the gap.", "The gap in r²SCAN+rVV10 is usually too narrow, unless a real 4f level lies inside it."], "values": {"refractive_index_at_long_wavelengths": 1.61, "electronic_permittivity": 2.59, "refractive_index_at_589_nm": 1.63, "birefringence_at_long_wavelengths": 0.006, "birefringence_at_589_nm": 0.006, "abbe_number": 45, "onset_of_direct_absorption_at_1_per_μm_eV": 6.81, "onset_above_band_gap_eV": 0.09, "onset_of_direct_absorption_at_10_per_μm_eV": 6.93, "direct_absorption_at_589_nm_per_μm": 0, "efficiency_of_an_ideal_solar_cell_0.5_μm_thick_by_direct_absorption_percent": 0.0}, "structure": {"cell": {"a": 7.552, "b": 8.245, "c": 12.907, "beta": 122.95}, "sites": [["Rb", "2a", 0, 0, 0], ["Rb", "4e", 0.211, 0.08, 0.7439], ["Sm", "2d", 0.5, 0, 0.5], ["Cl", "4e", 0.1568, 0.1708, 0.4488], ["Cl", "4e", 0.2651, 0.7251, 0.4249], ["Cl", "4e", 0.4019, 0.0582, 0.2694]], "relaxed_in": "r²SCAN+rVV10", "starting_structure": "a calculated one from the Open Quantum Materials Database"}, "ground_state": {"method": "r²SCAN+rVV10", "program": "our DFT code", "energy_above_hull_meV_per_atom": 33, "magnetic_order_without_4f_moments": "none"}, "notes_on_the_results": {"notes": ["Every transition is moved up by 0.92 eV, which makes the least direct gap 6.79 eV, as in HSE06. The band gap in HSE06 is 6.72 eV, and without phonons nothing is absorbed between the two.", "The transition across r²SCAN+rVV10's least direct gap, at the zone-boundary point k = (0.5, 0, 0), is forbidden or nearly so: its Kane energy 2|p|²/m is under 0.01 eV. The first transition at that point whose mean Kane energy is 1 eV or more lies 0.27 eV higher.", "The polarisations' onsets lie close together: their spread, from where one reaches 1 per μm to where all do, is 0.03 eV.", "Up to 14 eV, the mean ε₂, smoothed by 0.1 eV, has peaks of 5.1 at 7.3 eV and 4.1 at 9.7 eV.", "The remaining notes are on the crystal's structure and ground state.", "Another structure of this formula, one from the Materials Project in space group C2/c, lies 17 meV per atom below the crystal."]}, "run_times": {"this_property": ["Our DFT code, HSE06 single point with band energies (20 atoms, 8 k-points, bands at 5 k-points): 3.1 min on 16 vCPUs (Intel Xeon).", "Our DFT code, r²SCAN+rVV10 single point with independent-particle optics (20 atoms, 24 k-points, 12-point k-mesh for the optics, 216 bands, k·p interpolation between the k-points): 2.6 min on 4 vCPUs (Intel Xeon).", "Our DFT code, r²SCAN+rVV10 single point with independent-particle optics (20 atoms, 24 k-points, 1 k-point for the optics, 81 empty bands): 34 s on 16 vCPUs (Intel Xeon).", "Together these used 69 vCPU-minutes."]}}